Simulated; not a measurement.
{"formula": "CaCr4C4", "space_group": "I4/m", "property": "magnetic moments under pressure", "method": {"name": "r²SCAN, from cells of slightly less and more volume with the shape and atoms relaxed, at 0 K", "program": "dft", "known_error": "In our tests of r²SCAN on three strongly magnetic metals, the net moment's fall with pressure was within 12% of the measured one in two of them, but three times too small in YFe₂, and in 29 crystals whose d ln m/d ln V was 1 or more, another meta-GGA found no magnetic order in half, and typically differed by a factor of two in the rest."}, "notes": ["The remaining notes are on the crystal's structure and ground state.", "r²SCAN puts the magnetic metals Cr, Fe and Co too low in energy beside many of their compounds, so one that has been made can seem unstable, most of all where that element is among its competing phases.", "r²SCAN can give a metal moments that are too large, or that the real one lacks, and can choose the wrong order."], "structure": {"cell": {"a": 7.666, "c": 3.305}, "sites": [["Ca", "2a", 0, 0, 0], ["Cr", "8h", 0.1767, 0.3647, 0], ["C", "8h", 0.2465, 0.6007, 0]], "relaxed_in": "r²SCAN", "starting_structure": "a calculated one, made by putting other elements into a structure from the Materials Project or the Crystallography Open Database and relaxing it with the learned potential PET-OMat"}, "values": {"log_moment_slope_with_log_volume": 2.64, "hydrostatic_bulk_modulus_GPa": 186}, "ground_state": {"method": "r²SCAN", "program": "dft", "energy_above_hull_meV_per_atom": 11, "magnetic_order": "ferromagnetic"}, "notes_on_the_results": {"notes": ["With 2% less and more volume (steps of 0.02 in ln V), and the shape and atoms relaxed, in the same magnetic order, the pressure changes by +3.90 and −3.56 GPa, which is a bulk modulus of 186 GPa. Each 1% of volume changes a by 0.36% and c by 0.29%.", "The integral of the spin density's size, which is 0.47 μB per atom, changes by −5.07% when squeezed and by +5.50% when stretched, so d ln m/d ln V is 2.64. The net moment changes by −0.134 and +0.146 μB per formula unit."]}, "run_times": {"this_property": ["r²SCAN relaxation in a fixed cell, 5 runs (9 atoms, 1,029 k-points, spin-polarised): from 11 s (1 step) to 31 s (4 steps) on 16 vCPUs, summing to 1.7 min."]}}